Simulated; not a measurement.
{"formula": "Y4AuBiSe2", "space_group": "P2/m", "property": "relaxed structure and formation energy", "method": {"name": "r²SCAN+rVV10", "program": "dft"}, "notes": ["A learned potential took the relaxation's first steps, and DFT finished it. No distortion of lower symmetry was looked for, except any that an order of spins or orbitals brings, so the crystal may be unstable against one.", "The values with spin–orbit coupling rest on a further run, with no atom moved. All the others leave it out.", "The hull is built from a list of measured and predicted phases of these elements, in the same method. Most of those were relaxed by a learned potential and then loosely by DFT, which in a few left the potential's cell as it was.", "In our tests the cohesive energies of 22 transition metals missed by 0.4 eV per atom on average, and a compound carries its elements' errors in proportion.", "Without spin–orbit coupling, which lowers free atoms of Tl, Pb, Bi and Po, the cohesive energy is too high.", "The states at the Fermi level are averaged over about 0.1 eV.", "A label such as Y1 counts that element's sites, in the structure's order.", "Our list of phases has no other structure of this formula, so none was compared."], "values": {"formation_energy_eV_per_atom": -1.483, "energy_above_hull_meV_per_atom": 79, "cohesive_energy_eV_per_atom": 5.13, "band_gap_eV": 0.0, "states_at_fermi_level_per_eV_per_atom": 0.49, "unenhanced_sommerfeld_coefficient_mJ_per_K2_per_mol_of_atoms": 1.15, "density_g_per_cm3": 7.31, "volume_Å3_per_atom": 26.09, "magnetic_order": "none", "formation_energy_with_spin_orbit_eV_per_atom": -1.49, "band_gap_with_spin_orbit_eV": 0.0, "states_at_fermi_level_with_spin_orbit_per_eV_per_atom": 0.54, "dimensions_of_bonding": 3, "is_polar": false, "nearest_neighbours_Å": {"Y–Se": 2.87, "Y–Au": 2.95, "Y–Bi": 3.05}, "neighbours": {"Y1": "3 Se (2 at 2.89 and 1 at 2.98 Å), 1 Au at 2.96 Å and 2 Bi at 3.05 Å", "Y2": "3 Se (1 at 2.87 and 2 at 2.99 Å), 2 Au at 2.95 Å and 1 Bi at 3.06 Å", "Au": "6 Y (4 at 2.95 and 2 at 2.96 Å) [octahedron, angles 85 to 95°]", "Bi": "6 Y (4 at 3.05 and 2 at 3.06 Å) [octahedron, angles 85 to 95°]", "Se1": "6 Y (2 at 2.87 and 4 at 2.89 Å) [SeY₆ octahedron]", "Se2": "6 Y (2 at 2.98 and 4 at 2.99 Å) [SeY₆ octahedron]"}, "shortest_distances_of_other_pairs_Å": {"Y–Y": 3.97}, "lowest_mixture_of_other_formulas": [{"formula": "Y6AuSe5", "space_group": "C2/m", "share_of_atoms": 0.6, "formation_energy_eV_per_atom": -1.894, "structure_is_from": "Alexandria"}, {"formula": "YBi", "space_group": "Fm-3m", "share_of_atoms": 0.25, "formation_energy_eV_per_atom": -1.141, "structure_is_from": "the Materials Project"}, {"formula": "YAu", "space_group": "Cmcm", "share_of_atoms": 0.15, "formation_energy_eV_per_atom": -0.939, "structure_is_from": "the Materials Project"}], "energy_above_that_mixture_meV_per_atom": 79}, "structure": {"cell": {"a": 7.139, "b": 4.124, "c": 7.476, "beta": 108.49}, "sites": [["Y", "2m", 0.235, 0, 0.7377], ["Y", "2n", 0.2377, 0.5, 0.2538], ["Au", "1a", 0, 0, 0], ["Bi", "1e", 0.5, 0.5, 0], ["Se", "1f", 0, 0.5, 0.5], ["Se", "1g", 0.5, 0, 0.5]], "relaxed_in": "r²SCAN+rVV10", "before_relaxation": {"source": "a calculated one from the Alexandria database", "space_group": "P2/m", "cell": {"a": 7.138, "b": 4.146, "c": 7.578, "beta": 108.33}, "sites": [["Y", "2m", 0.2359, 0, 0.7337], ["Y", "2n", 0.2416, 0.5, 0.2595], ["Au", "1a", 0, 0, 0], ["Bi", "1e", 0.5, 0.5, 0], ["Se", "1f", 0, 0.5, 0.5], ["Se", "1g", 0.5, 0, 0.5]]}}, "notes_on_the_results": {"notes": ["Through its 3 Se, each Y shares edges with 3 Y, and corners with 9 Y (Y–Se–Y 87 to 180°). That count leaves out Au and Bi.", "The formation energy is relative to hcp Y (ferromagnetic in r²SCAN+rVV10, unlike the real metal; the moments lower that metal by about 40 meV per Y atom), fcc Au, rhombohedral Bi and trigonal Se.", "No lower state came from starting with parallel or opposed spins."], "on_the_method": {"known_error": "On compounds with a large volume per atom in our tests, it missed measured formation enthalpies by 0.06 eV per atom and volumes by 1.7% on average. Its competing phases and elements may have used any of our builds. Put on one zero, their energies agreed within 0.13 meV per atom in nine of ten, but about one magnetic run in fifty ended in another state."}}, "run_times": {"relaxation_and_ground_state": ["The learned potential PET-MAD, first guess at the structure, which DFT may not use (8 atoms): 14 s on 4 vCPUs (AMD EPYC).", "r²SCAN+rVV10 single point, 3 runs (8 atoms): from 9 s (160 k-points, light settings) to 12 s (48 k-points, spin-polarised) on 4 vCPUs (AMD EPYC), summing to 31 s.", "r²SCAN+rVV10 single point, 9 runs: from 6 s (8 atoms, 144 k-points, spin-polarised, light settings) to 17 s (16 atoms, 80 k-points, spin-polarised, light settings) on 16 vCPUs (AMD EPYC), summing to 99 s.", "r²SCAN+rVV10 relaxation (8 atoms, 200 k-points, 5 steps): 14 s on 16 vCPUs (AMD EPYC).", "r²SCAN+rVV10 single point with band energies (8 atoms, 240 k-points, bands at 321 k-points): 10 s on 16 vCPUs (AMD EPYC).", "r²SCAN+rVV10 single point with density of states (8 atoms, 96 k-points, 768-point k-mesh for the density of states): 12 s on 16 vCPUs (AMD EPYC).", "r²SCAN+rVV10+SOC single point with density of states (8 atoms, 96 k-points, 768-point k-mesh for the density of states): 37 s on 16 vCPUs (AMD EPYC).", "Together these used 49 vCPU-minutes."]}}